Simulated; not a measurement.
{"formula": "MgNi3Sn2", "space_group": "P6/mmm", "property": "optical response and colour of a metal", "method": {"name": "r²SCAN", "program": "dft", "known_error": "In our tests on 21 metals, its reflectance near 633 nm missed the measured one by 4 percentage points in the median, but by 19 to 28 in copper, TiN and AuAl₂, and in an earlier test by 38 in VN."}, "notes": ["The spectrum is that of independent particles, without local fields or spin–orbit coupling. The free electrons' damping isn't calculated, but taken as 0.1 eV. The transitions between bands are smeared by 0.1 eV, and their lifetimes, which would smooth peaks and dips, are left out.", "A reflectance is a flat surface's at normal incidence, and the colour is that of its mirror reflection in daylight. They and ε are means over polarisations. The film is free-standing and has that mean ε, and the sunlight is AM1.5G. The sphere is far smaller than the wavelength, and a value for a range is a mean over photon energy. The dip is the lowest clear local minimum from 390 to 750 nm, and its place is only rough.", "The lowest plasmon is taken as the first energy at which ε₁ rises through zero with an ε₂ under 2, or under 5 if that zero is sharp. The strongest peak of energy loss can lie far higher. Over 8 eV ε₁ often grazes zero, so the plasmon can be many eV wide, and another zero could have counted. Its energy hasn't been tested against measurement."], "values": {"unscreened_plasma_energy_of_free_electrons_eV": 4.62, "least_unscreened_plasma_energy_over_polarisations_eV": 3.51, "polarisation_of_plasmon_and_onset": "along c", "lowest_plasmon_eV": 15.22, "interband_onset_eV": null, "reflectance_percent": {"450 nm": 41, "550 nm": 49, "633 nm": 53, "650 nm": 54}, "permittivity_at_633_nm": {"ε1": -3.7, "ε2": 13}, "dip_in_reflectance": {"wavelength_nm": 390, "reflectance_percent": 34}, "interband_ε2": {"0.5 eV": 40, "0.75 eV": 34, "1 eV": 35, "1.25 eV": 34, "1.5 eV": 19, "2 eV": 12, "3 eV": 8.5, "5 eV": 10}, "plasmonic_quality_−ε1/ε2_at_633_nm": 0.28, "colour_CIELAB": {"L*": 76, "a*": 0, "b*": 9, "C*": 9}, "sunlight_absorbed_by_an_opaque_piece_percent": 43, "daylight_through_a_10_nm_film_percent": 36, "width_of_hyperbolic_range_eV": 0.0, "absorption_of_a_small_sphere_in_water_um2_per_um3": {"400 to 700 nm": 21, "700 to 1350 nm": 5.6}, "mean_interband_ε2_from_800_to_2500_nm": 32}, "structure": {"cell": {"a": 5.364, "c": 4.026}, "sites": [["Mg", "1a", 0, 0, 0], ["Ni", "3g", 0.5, 0, 0.5], ["Sn", "2c", "1/3", "2/3", 0]], "relaxed_in": "r²SCAN", "starting_structure": "a guess, made by putting other elements into a known structure and scaling its cell"}, "ground_state": {"method": "r²SCAN", "program": "dft", "energy_above_hull_meV_per_atom": 234, "magnetic_order": "none"}, "notes_on_the_results": {"notes": ["The free electrons' plasma energy is 4.62 eV (3.5 across c and 6.3 along c). The plasmon is given for light polarised along c, where the crystal conducts best. That polarisation's ε₁ first rises through zero at 3.01 eV, but with an ε₂ of 7.6 that is too damped to count as a plasmon. The lowest zero that is sharp, or has little loss, is the plasmon at 15.22 eV.", "Up to 8 eV, the mean ε₂ of the transitions between bands has local peaks of 43 at 0.4 eV and 13 at 4.0 eV. For light polarised along c, the ε₂ of the transitions between bands is already over 1 at 0.3 eV, the lowest energy that is looked at, so no onset is given. A clear window, in which it stays under 1 just above the plasmon, is looked for only where the plasmon lies under 5 eV.", "At 633 nm, by axis, ε is 0.98 + 13i across c and −13 + 14i along c. Depending on the polarisation, it reflects 45% across c and 71% along c, a contrast of 26 points.", "Between 0.5 and 5 eV, a small sphere of it in water absorbs with its most prominent peak at 2.92 eV, where its cross-section for each volume is 28 μm² per μm³ and ε is −1.1 + 7.8i for the polarisation that absorbs most. By 5 eV that cross-section has risen further, to 55. The sphere's plasmon needs ε₁ near −3.5 and a small ε₂.", "From 1.85 eV to 3.00 eV, ε₁ is negative for one polarisation and positive for another, and that is the widest of several such stretches. But to count as hyperbolic it has to be larger in size than ε₂ in both, and no such range is 0.05 eV wide. Within that stretch it comes nearest at 2.81 eV, where ε is 2.5 + 9.8i across c and −2.2 + 8.4i along c."]}, "run_times": {"this_property": ["r²SCAN single point with independent-particle optics (6 atoms, 704 k-points, 94 bands, k·p interpolation between the k-points): 59 s on 4 vCPUs (AMD EPYC)."]}}